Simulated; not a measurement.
{"formula": "Ta4Pt5Zn", "space_group": "P4/mmm", "property": "optical response and colour of a metal", "method": {"name": "r²SCAN", "program": "dft", "known_error": "In our tests on 21 metals, its reflectance near 633 nm missed the measured one by 4 percentage points in the median, but by 19 to 28 in copper, TiN and AuAl₂, and in an earlier test by 38 in VN."}, "notes": ["The spectrum is that of independent particles, without local fields or spin–orbit coupling. The free electrons' damping isn't calculated, but taken as 0.1 eV. The transitions between bands are smeared by 0.1 eV, and their lifetimes, which would smooth peaks and dips, are left out.", "A reflectance is a flat surface's at normal incidence, and the colour is that of its mirror reflection in daylight. They and ε are means over polarisations. The film is free-standing and has that mean ε, and the sunlight is AM1.5G. The sphere is far smaller than the wavelength, and a value for a range is a mean over photon energy.", "The lowest plasmon is taken as the first energy at which ε₁ rises through zero with an ε₂ under 2, or under 5 if that zero is sharp. The strongest peak of energy loss can lie far higher. Over 8 eV ε₁ often grazes zero, so the plasmon can be many eV wide, and another zero could have counted. Its energy hasn't been tested against measurement."], "structure": {"cell": {"a": 2.816, "c": 19.848}, "sites": [["Ta", "2g", 0, 0, 0.1029], ["Ta", "2g", 0, 0, 0.3088], ["Pt", "1c", 0.5, 0.5, 0], ["Pt", "2h", 0.5, 0.5, 0.2062], ["Pt", "2h", 0.5, 0.5, 0.4083], ["Zn", "1b", 0, 0, 0.5]], "relaxed_in": "r²SCAN", "starting_structure": "a calculated one from the Alexandria database"}, "values": {"unscreened_plasma_energy_of_free_electrons_eV": 5.58, "least_unscreened_plasma_energy_over_polarisations_eV": 4.22, "polarisation_of_plasmon_and_onset": "across c", "lowest_plasmon_eV": 13.93, "interband_onset_eV": null, "reflectance_percent": {"450 nm": 55, "550 nm": 60, "633 nm": 62, "650 nm": 62}, "permittivity_at_633_nm": {"ε1": -4.6, "ε2": 28}, "interband_ε2": {"0.5 eV": 49, "0.75 eV": 30, "1 eV": 35, "1.25 eV": 36, "1.5 eV": 34, "2 eV": 27, "3 eV": 14, "5 eV": 11}, "plasmonic_quality_−ε1/ε2_at_633_nm": 0.17, "colour_CIELAB": {"L*": 82, "a*": 0, "b*": 5, "C*": 5}, "sunlight_absorbed_by_an_opaque_piece_percent": 37, "daylight_through_a_10_nm_film_percent": 18, "width_of_hyperbolic_range_eV": 0.0, "absorption_of_a_small_sphere_in_water_um2_per_um3": {"400 to 700 nm": 14, "700 to 1350 nm": 4.1}, "mean_interband_ε2_from_800_to_2500_nm": 35}, "ground_state": {"method": "r²SCAN", "program": "dft", "energy_above_hull_meV_per_atom": 0, "magnetic_order": "none"}, "notes_on_the_results": {"notes": ["The free electrons' plasma energy is 5.58 eV (6.1 across c and 4.2 along c). The plasmon is given for light polarised across c, where the crystal conducts best. That polarisation's ε₁ first rises through zero at 0.97 eV, but with an ε₂ of 39 that is too damped to count as a plasmon. The lowest zero that is sharp, or has little loss, is the plasmon at 13.93 eV.", "For light polarised across c, the ε₂ of the transitions between bands is already over 1 at 0.3 eV, the lowest energy that is looked at, so no onset is given. A clear window, in which it stays under 1 just above the plasmon, is looked for only where the plasmon lies under 5 eV.", "At 633 nm, depending on the polarisation, it reflects 63% across c and 60% along c, a contrast of 3 points.", "The absorption of a small sphere of it in water has no strong, clear peak between 0.5 and 5 eV, but rises to 42 μm² per μm³ by 5 eV. The sphere's plasmon needs ε₁ near −3.5 and a small ε₂.", "From 3.86 eV to 6.03 eV, ε₁ is negative for one polarisation and positive for another, and that is the widest of several such stretches. But to count as hyperbolic it has to be larger in size than ε₂ in both, and no such range is 0.05 eV wide. Within that stretch it comes nearest at 5.70 eV, where ε is −2.3 + 10i across c and 2.8 + 13i along c."]}, "run_times": {"this_property": ["r²SCAN single point with independent-particle optics (10 atoms, 484 k-points, 242-point k-mesh for the optics, 173 bands, k·p interpolation between the k-points): 2.4 min on 4 vCPUs (AMD EPYC)."]}}